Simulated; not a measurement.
{"formula": "ZrTaAu", "space_group": "P4/nmm", "property": "orbital make-up of the electronic states", "method": {"name": "r²SCAN, with Löwdin's projections of the states", "program": "our DFT code", "known_error": "In our tests on 61 crystals, our DFT code and VASP agreed within 0.05 eV on a centre and 1 point on a share nine times in ten, but another choice of orbitals often changes a share by 10 to 60% of itself, and typically moves a centre by 0.1 eV, or by 0.3 for an early metal's d and 0.7 for a metal's p."}, "notes": ["Our DFT code projects the states on free atoms' orbitals, made orthogonal by Löwdin's method, and our own script averages over energy, so counts and shares are approximate.", "A shell's centre is the mean energy of the middle 80% of its filled states, over all its element's atoms, and its marks are the means around their 10% and 90% points. Its count includes its share of the bonds, so a formally empty shell has one too.", "Energies are from the Fermi level, and states are counted down to −12 eV, or −17 for Zr 4d and Ta 5d. A shell may have gaps between its marks, so its centre is a mean and needn't be a level. Weight in a distant band can pull a mark far out, and the centre too.", "Densities of states are of both spins, and are converged to about 5%, except beside narrow peaks and in dips. Those at the Fermi level are averaged over about 0.1 eV, so beside a steep edge they take in its tail.", "The rest of the states lies in shells that aren't named, such as most elements' outer s, or in no orbital, as between the atoms. Most metals' empty p shells aren't projected on, so their neighbours' counts and shares take in part of that weight.", "These states are calculated without spin–orbit coupling, which would split Au 5d and Ta 5d."], "values": {"filled_shells": {"Zr 4d": {"electrons_per_atom": 3.1, "centre_eV": -2.2, "lower_mark_eV": -5.6, "upper_mark_eV": -0.4}, "Ta 5d": {"electrons_per_atom": 4.0, "centre_eV": -1.62, "lower_mark_eV": -3.4, "upper_mark_eV": -0.4}, "Au 5d": {"electrons_per_atom": 9.6, "centre_eV": -5.25, "lower_mark_eV": -6.5, "upper_mark_eV": -3.8}}, "states_at_the_fermi_level_per_eV_per_atom": 0.8, "mean_states_per_eV_per_atom_in_ranges_from_the_fermi_level": {"−1.5 to 0 eV": 0.92, "−0.3 to 0 eV": 0.85, "0 to 0.3 eV": 0.79, "0 to 1.5 eV": 0.63}, "shares_at_the_fermi_level_percent": {"Ta 5d": 39, "Zr 4d": 37, "Au 5d": 3, "the rest": 21}, "states_at_the_fermi_level_per_eV_per_atom_of_its_element": {"Zr 4d": 0.9, "Ta 5d": 0.94, "Au 5d": 0.076}}, "structure": {"origin_choice": 2, "cell": {"a": 3.481, "c": 9.511}, "sites": [["Zr", "2c", 0.25, 0.25, 0.2388], ["Ta", "2c", 0.25, 0.25, 0.5745], ["Au", "2c", 0.25, 0.25, 0.9152]], "relaxed_in": "r²SCAN", "starting_structure": "a calculated one from the Alexandria database"}, "ground_state": {"method": "r²SCAN", "program": "our DFT code", "energy_above_hull_meV_per_atom": 57, "magnetic_order": "none"}, "notes_on_the_results": {"notes": ["Within 1.5 eV of the Fermi level the density of states, per eV and atom and averaged over about 0.1 eV, is highest (1.38) at −1.15 eV. It stays above half of that from −2.08 to −0.58 eV, which reaches beyond those 1.5 eV. Within 1.5 eV of the Fermi level it is lowest (0.24) at +1.00 eV."]}, "run_times": {"this_property": ["Our DFT code, r²SCAN single point with density of states (6 atoms, 400 k-points, 2,527-point k-mesh for the density of states): 26 s on 4 vCPUs (AMD EPYC)."]}}